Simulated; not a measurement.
{"film": "HfSi", "face": "HfSi(210)", "precursor": "HfCp2Cl2", "co_reactants": ["SiCl4", "H2"], "abbreviations": {"CpH": "cyclopentadiene, C5H6", "Cp": "cyclopentadienyl, C5H5"}, "about": "A calculated cycle of thermal atomic layer deposition (ALD), in growth on one face of the film itself, so it says nothing of nucleation on another material. Its values are calculated, and use a measurement only where they say so. The precursor and the process may never have been tried, and volatility wasn't calculated. * marks an adsorbed species, (g) a gas and (s) a solid. Formulas show which atoms are joined, and no multiple bonds.", "caveat": "In rev-vdW-DF2's tests of this slab with Cl, CO and an adatom, a finer k-mesh than the energies' moved an energy of adsorption by up to 0.004 eV (0.2%), a wider cell (where the site was the same) by 0.009 eV (0.5%), and more held layers by 0.07 eV (4.1%), where the percentages are of those energies' mean size.", "series": ["Thermal ALD on HfSi(210) with SiCl4 and then H2, in which the metal's precursor changes", "Thermal ALD on HfSi(210) from HfCp2Cl2, in which the co-reactant changes", "Thermal ALD from HfCp2Cl2 and SiCl4 and then H2, in which the film or its face changes"], "conditions": "HfCp2Cl2 at 10 Pa for 2 s, then SiCl4 at 100 Pa for 10 s, then H2 at 100 Pa for 10 s, each followed by 5 s in vacuum.", "method": {"slab": "The slab was cut from the crystal at rev-vdW-DF2's lattice (a = 6.878, b = 3.778, c = 5.234 Å), and is 6.0 Å thick, with its lowest 42% of atoms held and Si outermost. In rev-vdW-DF2 it had the lowest surface energy of 39 endings of 9 low-index faces that aren't polar, each in its smallest cell, at chemical potentials midway between those of the film's equilibria with its two neighbouring solids.", "dft": "Plane-wave PAW DFT in our DFT code. Each adsorbed fragment and each step was calculated alone on a slab about 11 to 14 Å wide. Learned potentials proposed poses and paths, and rev-vdW-DF2 gave the structures and the adsorbates' harmonic vibrations. r²SCAN+rVV10, optB88-vdW and RPBE are single points on those. optB88-vdW is close kin to rev-vdW-DF2, so their agreement shows little. RPBE has no dispersion, and can leave a molecule unbound on those structures, which acts as a false barrier to its landing, so its kinetics means little for bulky precursors.", "network": "The steps were listed by rule: the loss of each ligand, the scissions of small fragments, chosen transfers of H and of ligands, and the ways to volatile products. A step outside that list may be faster. A metal complex or silane that any of our cycles doses is taken only in the pose in which it lands, even where a step makes it on the face. Some have a form that is lower by 0.2 to about 2 eV, so such a step can be far too slow. A larger ligand breaks down only by the one or two routes that a rough search with the learned potential PET-MAD found easiest, and takes H in one order. That choice matters: for one Ru precursor, adding other cycles' carbon fragments cut the growth 7 to 600 times, and the precursor's own deposition thousands of times.", "rates": "Harmonic transition-state theory, on the adsorbates' own modes less a saddle's lowest, with those under 50 cm⁻¹ raised to that, and ideal gases with their full entropy. There's no tunnelling, and equivalent paths count once. Diffusion and a molecule's landing in its adsorbed state are assumed to have no barrier. An atom joins or leaves a solid, with no barrier, as a bare adatom. On a flat face a lone one usually lies well above the solid, so the last ligand may leave more easily at a real step or island. A metal atom can also do so with one of the face's O, as at a kink, and in a further run with one halogen. Either can give etching, which may or may not be real. Where DFT's layers of a compound film's own elements, or of Al or Zn, gather into islands, atoms also pass straight between those and the solids, which can speed etching as well as growth, though a step's values are a lone adatom's. Other atoms first have to leave theirs.", "simulation": "Our own mean-field rate equations, with 15 sites a nm² and nothing fitted to measurements, ran from the clean face for up to 100 cycles. Residues can go on building up for thousands, so even a growth that isn't marked as still changing may later fall, or stop. By-products never return, one with a metal, Si or B but no C or H leaves no faster than its vapour pressure in that functional allows (where it isn't also a reactant, and the calculated solids and 100 Pa of O2 can make it up; RPBE's is often many powers of ten above the others', and can give false etching), and the face keeps its structure. In a cycle, residues stay on top and block the face, and a solid that their chemical potentials favour is only noted. The precursor was also run by itself, on the steps that all its cycles on this face share, and once more with its metal's carbides, nitrides, oxides and phosphides free to grow and one atomic layer of the film within reach. Any carbon of its own can also become graphite, with no barrier, in a third such run, and in no other. In those three its own O, and its N except on a nitride, are crowded as its other fragments are. No other solid has a surface of its own, so the model can miss the growth of an oxide that ends a real window. The cycles ended sooner only where they repeated exactly, or were very slow to integrate. Any others are marked as still changing if their deposit varied by over 5% plus 0.005 atoms a nm² in the last 30, unless they swing. A swing's mean can depend on the time steps. The metal and each calculated compound of the film's two elements can grow, with no barrier to nucleation or to mixing, though a bare metal atom reaches a compound only through its pure solid, and one atomic layer of the earlier film can react in each cycle, or in the whole of a reactant's run by itself. Many windows rest on that depth. Si or B that nothing takes up stays adsorbed, so its dose limits itself by assumption. Bare foreign adatoms that are under 1e-20 a site name no solid, unless the face also holds islands of them, or bare carbon chains.", "crowding": "A fragment's binding weakens as in DFT's layers of it, or of one with the same two or more atoms other than H, and steeply beyond the densest, which a small cell can make too sharp for a large ligand. Any other, and NH3, is raised by the layer's spreading pressure times its van der Waals footprint, and if it's volatile by at most its binding. Any attraction in DFT's layers is left out, unless single atoms gather into islands. A gas with a calculated vapour pressure counts as volatile above 1e-4 Pa, a sharp switch that can itself start or stop the growth. Only this cycle's own layers lend their curves, so another cycle on this face may crowd the same fragment differently. A molecule that may lie on top of the layer takes almost no room, so one that evaporates slowly can pile up past a layer. A metal complex's saddle is raised as its reactants are, and any other by the mean of its two sides. There are no hydrogen bonds between unlike species, so NH3 and H2O are hindered too much. In 5678 of our rev-vdW-DF2 calculations of a fragment or a saddle in a layer of another, made after this rule was chosen, the mean rise was 0.52 eV, and 0.80 eV by this rule, whose mean error was 0.50 eV (77% of the rises' mean size). 40% of those layers were of O, CO, Cl or F, and 75% on pure metals. A full layer can jam, since a step's products need their whole size in it, which can give a false lack of growth. Growth can be very sensitive to those sizes: making one residue 7% smaller cut one cycle's a hundredfold, and giving fragments that differ only in H their own sizes, in place of one, moved some onsets by over 200 K, in several functionals alike. The model also assumes that H crowds only H, that bare metal atoms crowd only each other, that a co-reactant's own O, N, halogen, Si, B, Al or Zn species crowd only each other (but for O beside a halide or oxide precursor), and that all the rest crowd each other. In DFT's layers those groups do crowd each other. The assumption stands in for a real layer's defects and for reactions on top of it, so the groups' amounts can add up to more than a real face holds. One further run has a single group. Where a layer was calculated in two cells, and its lone fragment binds more strongly in the wider one than in the narrower, that gain is left out, as is any smaller repulsion."}, "checks_against_measurements": ["This model missed our pass mark against published processes (70% of each outcome right, and temperatures within 50 K, better than guessing their median and 75% in order). So did an earlier version, whose cases guided its changes. It ran at its own doses, on flat faces, and is fitted to no case, but wasn't built blind to any. Growth counted, self-limited or not, at any temperature that the paper tried, unless one foreign solid stayed favoured. The figures are rev-vdW-DF2's. Its new cases are too few for a pass. Of 6 processes that grew the metal, it grew it in 3, but all of those are just old cases with one more dose. In 6 that grew an oxide or a nitride, it grew no metal, but nothing else either. For 7 precursors, its temperatures of decomposition were a mean 219 K from the published ones (42% of the absolute temperature; +162 K with its sign), or 120 K (23%; +40 K) if their carbon can become graphite, against 85 K for guessing their median. Many of the published ones are only upper bounds, and one is disputed. On the old cases, which are no test of the changes, it grew the metal in 19 of the 24 that did (RPBE in 4, and rev-vdW-DF2 in 2 if every adsorbate crowds every other), and wrongly in 3 of the 11 that didn't. It was off by 78 K (16%; +58 K) in 18 lowest reported temperatures of growth, against 47 K for guessing, and by 267 K (50%; +255 K) in 8 of decomposition, or 126 K (24%; +37 K) with graphite, against 86 K. Temperatures outside 50 to 650 °C count as those ends, and without graphite 9 of the 15 precursors didn't decompose below 650 °C. Most of the processes that grew the metal burn the ligands of Ru, Rh or Ir, and none confirms the model's growth from a chloride, or of a silicide or an aluminide.", "The model also missed our pass mark on published processes for Co, Cu, Ni, Pt, W and four nitrides, with no silicide or aluminide among them. They were listed beforehand, but the model was then changed after runs on closely related cycles, and a few weren't calculated. In rev-vdW-DF2 it grew the metal in 13 of 15 that did (7 if every adsorbate crowds every other, and 4 in RPBE), though two of those were only a Cu precursor's own decomposition. The count stayed at 13 until more of nitrogen's steps were added, which made it 14, but that came after these results had been seen, so the gain is no test. It grew the metal in just 2 of 12 more that had been set aside as poorer tests. It grew a conducting nitride in 2 of 10 that did, and only from 450 °C. Of 28 that gave an oxide, another nitride or nothing, it wrongly grew the conductor in 11 (4 with that crowding), and nothing in 14. With O₂ or O₃ as the only co-reactant, all 12 processes of Co, Cu, Ni and W really gave oxides, but it gave the metal in 7. It was off by a mean 122 K (23% of the absolute temperature; +89 K with its sign) in 11 lowest reported temperatures of growth, most of all on the nitrides, against 79 K for guessing their median. In 11 temperatures of decomposition, many only bounds and none on Cu or Ni, it was off by 264 K (51%; +264 K), or 135 K (26%; +84 K) with graphite, against 66 K. Those figures count as 650 °C the 2 that didn't grow below that, and the 7 that didn't decompose (1 with graphite).", "Against the tabulated enthalpies of 26 whole reactions of 12 precursors (halides, carbonyls and RuO₄), for each molecule of precursor, the mean absolute error was 1.57 eV (47% of the mean size) in rev-vdW-DF2, 1.59 (47%) in r²SCAN+rVV10, 1.94 (57%) in optB88-vdW and 1.76 (52%) in RPBE. Every one was too far uphill in every method, so the methods' spread doesn't show this error. VASP repeated three of them in all but RPBE, and was a further 0.05 to 0.36 eV uphill (2% to 13% of the error). In rev-vdW-DF2, 93 differences between them of over 0.3 eV (5.1 on average) were 15% off, and 95% had the right sign. So rev-vdW-DF2 missed our pass mark (0.5 eV and 15%). For 3 that burn two precursors' ligands, the mean absolute error was 5.53 eV (8.9% of the mean size) in rev-vdW-DF2, 4.46 (7.1%) in r²SCAN+rVV10, 5.67 (9.1%) in optB88-vdW and 4.88 (7.8%) in RPBE. So rev-vdW-DF2 missed our pass mark (the same).", "Against 15 barriers of small molecules on Ru, Rh, Ir and NiAl, derived from measurements (three are those of functionals that match molecular beams, one of them RPBE), the mean absolute error was 0.41 eV (46% of the mean size) in rev-vdW-DF2, 0.50 (55%) in r²SCAN+rVV10, 0.35 (39%) in optB88-vdW and 0.16 (18%) in RPBE. On average rev-vdW-DF2 put the 7 from the gas 0.56 eV (77%) too low, the 5 splittings on the surface 0.29 eV (31%) too low and the 3 recombinations 0.28 eV (22%) too high. In rev-vdW-DF2, 29 differences between them of over 0.2 eV (0.87 on average) were 58% off, and 86% had the right sign. So rev-vdW-DF2 missed our pass mark (0.2 eV and 25%, with differences under 50% off and 85% right in sign). RPBE met it. Trends between faces are barely tested. No measured case had a halogen, a precursor or a large ligand, or was on Mo or a silicide.", "Against 9 binding energies of H, O and small molecules on Ru, Rh and Ir, derived from measurements, the mean absolute error was 0.33 eV (29% of the mean size) in rev-vdW-DF2, 0.49 (43%) in r²SCAN+rVV10, 0.33 (29%) in optB88-vdW and 0.29 (25%) in RPBE. In rev-vdW-DF2, all of them were too strong. RPBE's error is mostly that of NH₃ and two alkanes, which it binds too weakly or not at all. In rev-vdW-DF2, 7 differences between them of over 0.2 eV (0.61 on average) were 25% off, and 100% had the right sign. So rev-vdW-DF2 missed our pass mark (0.2 eV and 25%, with differences under 50% off and 85% right in sign). Trends between faces are barely tested. No measured case had a halogen, a precursor or a large ligand, or was on Mo or a compound."], "this_network": {"fragments": 80, "steps": {"with a saddle": 107, "with no saddle on their lowest proposed path": 3, "with an estimated top": 4, "dropped, since a fragment of theirs falls apart by itself": 2, "left out for want of a value": 1}, "layers": 14, "left_out": ["SiCl* + H* → HCl* + Si*"]}, "how_steps_are_given": "Each functional's list is the reaction energy and the barrier (electronic, in eV), and log10 of the rate constant per second at 200, 300 and 400 °C. All are for the bare face, and count from reactants that lie apart, so crowding changes them. A rate is the constant times each reactant's coverage, and a landing's is for one site at its dose's pressure. The bonds and the prefactor are rev-vdW-DF2's, and the prefactor goes with the electronic barrier at 300 °C. The lists of fastest steps rank only scissions, chosen transfers and desorption, and not additions or most other reverse steps, which may be faster.", "cycle": {"simulation": "rev-vdW-DF2's at 400 °C", "outcome": "no growth of HfSi, with solid HfC favoured", "route": "A closed route for one unit of film, which doesn't run at any useful rate. It's pieced together from the commonest steps in any of that simulation's cycles, with a preference for taking up a co-reactant and for ordinary by-products.", "net": {"reaction": "HfCp2Cl2(g) + SiCl4(g) + 8 H2(g) → HfSi(s) + 5 C2H4(g) + 6 HCl(g)", "electronic energy, and free energy at 200, 300 and 400 °C with each gas at 1 bar, in eV": {"rev-vdW-DF2": [6.37, 5.29, 4.93, 4.6], "r²SCAN+rVV10": [6.65, 5.56, 5.2, 4.87], "optB88-vdW": [6.7, 5.61, 5.25, 4.92], "RPBE": [4.84, 3.76, 3.4, 3.06]}, "agreement": "The functionals agree on the sign at 300 °C, where they differ by up to 1.85 eV, or 39% of its mean size."}, "doses": [{"dose": "HfCp2Cl2", "sum": "HfCp2Cl2(g) + Si* → HfSi(s) + 5/2 CHCHCHC* + 1/4 H2(g) + 2 HCl(g)", "steps": [{"step": "HfCp2Cl2(g) → HfCp2Cl2*", "rev-vdW-DF2": [-1.95, 0.0, 3.6, 3.6, 3.5], "r²SCAN+rVV10": [-2.09, 0.0, 3.6, 3.6, 3.5], "optB88-vdW": [-2.07, 0.0, 3.6, 3.6, 3.5], "RPBE": [-0.21, 0.0, 0.0, -0.2, -0.2]}, {"step": "HfCp2Cl2* → Hf(cyclo[CCHCHCHCH])CpCl2* + H*", "rev-vdW-DF2": [-0.05, 0.74, 6.2, 7.3, 8.1], "r²SCAN+rVV10": [0.01, 0.78, 5.8, 7.0, 7.8], "optB88-vdW": [0.11, 0.83, 5.3, 6.6, 7.5], "RPBE": [0.36, 1.04, 3.0, 4.7, 5.8], "bonds_at_the_saddle": "C–H 1.52 Å", "log10_prefactor": 13.8}, {"step": "Hf(cyclo[CCHCHCHCH])CpCl2* → HfCpCl2* + cyclo[CCHCHCHCH]*", "note": "Its lowest proposed path had no saddle. Any further barrier is the height of a pose on that path over the lowest one.", "rev-vdW-DF2": [-0.79, 0.62, 7.1, 8.3, 9.2], "r²SCAN+rVV10": [-0.82, 0.63, 7.0, 8.2, 9.1], "optB88-vdW": [-0.76, 0.55, 7.9, 9.0, 9.7], "RPBE": [-0.77, 0.71, 6.2, 7.6, 8.5], "log10_prefactor": 13.8}, {"step": "HfCpCl2* → HfCpCl* + Cl*", "rev-vdW-DF2": [0.42, 0.61, 6.3, 7.4, 8.2], "r²SCAN+rVV10": [0.49, 0.71, 5.2, 6.5, 7.4], "optB88-vdW": [0.45, 0.66, 5.8, 7.0, 7.8], "RPBE": [0.38, 0.76, 4.7, 6.0, 7.0], "bonds_at_the_saddle": "Hf–Cl 3.57 Å", "log10_prefactor": 12.7}, {"step": "HfCpCl* → Hf(Cp)* + Cl*", "rev-vdW-DF2": [0.94, 1.25, 0.0, 2.3, 4.0], "r²SCAN+rVV10": [1.08, 1.39, -1.5, 1.1, 2.9], "optB88-vdW": [0.91, 1.23, 0.3, 2.5, 4.2], "RPBE": [0.8, 1.1, 1.5, 3.6, 5.1], "bonds_at_the_saddle": "Hf–Cl 3.47 Å", "log10_prefactor": 13.3}, {"step": "Hf(Cp)* → Hf* + (Cp)*", "rev-vdW-DF2": [1.49, 2.06, -8.5, -4.7, -2.0], "r²SCAN+rVV10": [1.83, 2.36, -11.7, -7.4, -4.3], "optB88-vdW": [1.45, 1.99, -7.7, -4.1, -1.5], "RPBE": [1.68, 2.19, -9.9, -5.8, -3.0], "bonds_at_the_saddle": "Hf–C 3.37 Å", "log10_prefactor": 13.4}, {"step": "(Cp)* → cyclo[CCHCHCHCH]* + H*", "rev-vdW-DF2": [0.02, 1.38, -0.3, 1.9, 3.5], "r²SCAN+rVV10": [-0.01, 1.49, -1.5, 0.9, 2.7], "optB88-vdW": [0.13, 1.5, -1.7, 0.8, 2.6], "RPBE": [0.35, 1.67, -3.5, -0.7, 1.3], "bonds_at_the_saddle": "C–H 1.59 Å", "log10_prefactor": 14.0}, {"step": "cyclo[CCHCHCHCH]* → CHCHCHCHC*", "times": "2", "rev-vdW-DF2": [0.33, 1.84, -5.3, -2.0, 0.4], "r²SCAN+rVV10": [0.29, 1.92, -6.0, -2.6, -0.2], "optB88-vdW": [0.33, 1.85, -5.3, -2.0, 0.3], "RPBE": [0.52, 1.93, -6.1, -2.7, -0.3], "bonds_at_the_saddle": "C–C 2.06 Å", "log10_prefactor": 14.2}, {"step": "CHCHCHCHC* → CHCHCHC* + CH*", "times": "2", "rev-vdW-DF2": [0.11, 1.11, 1.9, 3.9, 5.2], "r²SCAN+rVV10": [0.07, 1.13, 1.7, 3.7, 5.1], "optB88-vdW": [0.1, 1.11, 1.8, 3.8, 5.2], "RPBE": [0.13, 1.18, 1.1, 3.2, 4.7], "bonds_at_the_saddle": "C–C 2.24 Å", "log10_prefactor": 13.6}, {"step": "CH* → C* + H*", "rev-vdW-DF2": [0.78, 1.69, -3.8, -0.9, 1.2], "r²SCAN+rVV10": [0.95, 1.84, -5.4, -2.1, 0.1], "optB88-vdW": [0.75, 1.73, -4.2, -1.2, 0.9], "RPBE": [1.01, 1.78, -4.7, -1.6, 0.6], "bonds_at_the_saddle": "C–H 1.79 Å", "log10_prefactor": 14.0}, {"step": "Cl* + H* → HCl(g)", "times": "2", "note": "No minimum was found for HCl*, whose pieces stand for it.", "rev-vdW-DF2": [1.99, 1.99, -5.9, -2.2, 0.3], "r²SCAN+rVV10": [2.1, 2.1, -7.0, -3.1, -0.4], "optB88-vdW": [2.07, 2.07, -6.7, -2.9, -0.2], "RPBE": [1.53, 1.53, -0.9, 1.9, 3.8], "log10_prefactor": 15.3}, {"step": "2 C* → C2*", "times": "1/2", "rev-vdW-DF2": [-0.84, 0.83, 4.7, 6.2, 7.3], "r²SCAN+rVV10": [-1.08, 0.84, 4.5, 6.1, 7.2], "optB88-vdW": [-0.7, 0.85, 4.5, 6.1, 7.1], "RPBE": [-1.08, 0.67, 6.4, 7.6, 8.4], "bonds_at_the_saddle": "C–C 2.42 Å", "log10_prefactor": 13.5}, {"step": "C2* + H* → CHC*", "times": "1/2", "rev-vdW-DF2": [-0.2, 0.82, 4.8, 6.3, 7.4], "r²SCAN+rVV10": [-0.22, 0.89, 4.1, 5.7, 6.9], "optB88-vdW": [-0.2, 0.8, 5.0, 6.5, 7.5], "RPBE": [-0.35, 0.82, 4.8, 6.3, 7.4], "bonds_at_the_saddle": "C–H 1.87 Å", "log10_prefactor": 13.5}, {"step": "CHC* + CH* → CHCHC*", "times": "1/2", "rev-vdW-DF2": [-0.7, 0.97, 2.8, 4.6, 5.9], "r²SCAN+rVV10": [-0.64, 1.12, 1.2, 3.3, 4.8], "optB88-vdW": [-0.69, 0.97, 2.8, 4.6, 5.9], "RPBE": [-0.67, 0.95, 3.0, 4.8, 6.1], "bonds_at_the_saddle": "C–C 2.09 Å", "log10_prefactor": 13.2}, {"step": "CHCHC* + CH* → CHCHCHC*", "times": "1/2", "rev-vdW-DF2": [-0.25, 1.06, 1.4, 3.4, 4.8], "r²SCAN+rVV10": [-0.22, 1.21, -0.2, 2.1, 3.7], "optB88-vdW": [-0.21, 1.07, 1.3, 3.3, 4.7], "RPBE": [-0.33, 1.11, 0.9, 3.0, 4.5], "bonds_at_the_saddle": "C–C 2.10 Å", "log10_prefactor": 12.7}, {"step": "2 H* → H2*", "times": "1/4", "rev-vdW-DF2": [0.09, 0.67, 6.5, 7.7, 8.6], "r²SCAN+rVV10": [0.1, 0.71, 6.1, 7.4, 8.3], "optB88-vdW": [0.05, 0.66, 6.6, 7.8, 8.6], "RPBE": [-0.03, 0.62, 7.1, 8.2, 9.0], "bonds_at_the_saddle": "H–H 1.29 Å", "log10_prefactor": 13.6}, {"step": "H2* → H2(g)", "times": "1/4", "rev-vdW-DF2": [0.38, 0.38, 11.0, 11.6, 11.9], "r²SCAN+rVV10": [0.44, 0.44, 10.4, 11.1, 11.5], "optB88-vdW": [0.37, 0.37, 11.2, 11.7, 12.1], "RPBE": [0.18, 0.18, 13.0, 13.1, 13.1], "log10_prefactor": 14.9}, {"step": "Hf* → Hf(s)", "reaction_energy_eV": {"rev-vdW-DF2": -1.46, "r²SCAN+rVV10": -1.71, "optB88-vdW": -1.49, "RPBE": -1.51}}, {"step": "Hf(s) + Si* → HfSi(s)", "reaction_energy_eV": {"rev-vdW-DF2": -1.74, "r²SCAN+rVV10": -1.95, "optB88-vdW": -1.7, "RPBE": -1.73}}]}, {"dose": "SiCl4", "sum": "SiCl4(g) + 1/3 Si* → 4/3 SiCl3*", "steps": [{"step": "SiCl4(g) → SiCl4*", "rev-vdW-DF2": [-0.64, 0.0, 4.8, 4.8, 4.7], "r²SCAN+rVV10": [-0.68, 0.0, 4.8, 4.8, 4.7], "optB88-vdW": [-0.73, 0.0, 4.8, 4.8, 4.7], "RPBE": [0.19, 0.19, -0.7, -0.1, 0.4]}, {"step": "SiCl4* → SiCl3* + Cl*", "rev-vdW-DF2": [-2.24, 0.23, 10.1, 10.5, 10.8], "r²SCAN+rVV10": [-2.12, 0.33, 9.1, 9.7, 10.1], "optB88-vdW": [-2.25, 0.26, 9.8, 10.3, 10.6], "RPBE": [-1.84, 0.45, 7.8, 8.6, 9.1], "bonds_at_the_saddle": "Si–Cl 2.08 Å", "log10_prefactor": 12.5}, {"step": "Cl* + Si* → SiCl*", "times": "1/3", "rev-vdW-DF2": [0.46, 0.61, 5.9, 7.1, 7.8], "r²SCAN+rVV10": [0.58, 0.75, 4.4, 5.8, 6.8], "optB88-vdW": [0.44, 0.62, 5.8, 6.9, 7.7], "RPBE": [0.55, 0.74, 4.5, 5.9, 6.8], "bonds_at_the_saddle": "Si–Cl 2.59 Å", "log10_prefactor": 12.4}, {"step": "SiCl* + Cl* → SiCl2*", "times": "1/3", "rev-vdW-DF2": [0.29, 0.39, 8.6, 9.3, 9.8], "r²SCAN+rVV10": [0.3, 0.48, 7.7, 8.5, 9.2], "optB88-vdW": [0.36, 0.42, 8.2, 9.0, 9.5], "RPBE": [0.42, 0.53, 7.1, 8.1, 8.8], "bonds_at_the_saddle": "Si–Cl 2.88 Å", "log10_prefactor": 12.7}, {"step": "SiCl2* + Cl* → SiCl3*", "times": "1/3", "rev-vdW-DF2": [0.35, 0.43, 7.8, 8.6, 9.2], "r²SCAN+rVV10": [0.3, 0.42, 7.9, 8.7, 9.2], "optB88-vdW": [0.35, 0.42, 7.9, 8.7, 9.2], "RPBE": [0.27, 0.33, 8.8, 9.4, 9.9], "bonds_at_the_saddle": "Si–Cl 2.87 Å", "log10_prefactor": 12.4}]}, {"dose": "H2", "sum": "4/3 SiCl3* + 5/2 CHCHCHC* + 33/4 H2(g) → 5 C2H4(g) + 4 HCl(g) + 4/3 Si*", "steps": [{"step": "SiCl3* → SiCl2* + Cl*", "times": "4/3", "rev-vdW-DF2": [-0.35, 0.08, 12.0, 12.1, 12.2], "r²SCAN+rVV10": [-0.3, 0.12, 11.6, 11.8, 12.0], "optB88-vdW": [-0.35, 0.07, 12.1, 12.2, 12.3], "RPBE": [-0.27, 0.07, 12.1, 12.3, 12.3], "bonds_at_the_saddle": "Si–Cl 2.87 Å", "log10_prefactor": 12.8}, {"step": "CHCHCHC* → CHCHC* + CH*", "times": "5/2", "rev-vdW-DF2": [0.25, 1.31, -0.2, 2.1, 3.7], "r²SCAN+rVV10": [0.22, 1.42, -1.5, 1.1, 2.9], "optB88-vdW": [0.21, 1.28, 0.1, 2.4, 4.0], "RPBE": [0.33, 1.44, -1.6, 0.9, 2.8], "bonds_at_the_saddle": "C–C 2.10 Å", "log10_prefactor": 13.6}, {"step": "SiCl2* → SiCl* + Cl*", "times": "4/3", "rev-vdW-DF2": [-0.29, 0.1, 11.8, 12.0, 12.1], "r²SCAN+rVV10": [-0.3, 0.17, 11.0, 11.3, 11.5], "optB88-vdW": [-0.36, 0.06, 12.1, 12.3, 12.4], "RPBE": [-0.42, 0.11, 11.7, 11.9, 12.0], "bonds_at_the_saddle": "Si–Cl 2.88 Å", "log10_prefactor": 12.8}, {"step": "CHCHC* → CHC* + CH*", "times": "5/2", "rev-vdW-DF2": [0.7, 1.68, -3.4, -0.3, 1.8], "r²SCAN+rVV10": [0.64, 1.76, -4.2, -1.1, 1.2], "optB88-vdW": [0.69, 1.66, -3.2, -0.2, 1.9], "RPBE": [0.67, 1.62, -2.7, 0.2, 2.2], "bonds_at_the_saddle": "C–C 2.09 Å", "log10_prefactor": 14.4}, {"step": "H2(g) → H2*", "times": "33/4", "rev-vdW-DF2": [-0.38, 0.0, 5.8, 5.7, 5.7], "r²SCAN+rVV10": [-0.44, 0.0, 5.8, 5.7, 5.7], "optB88-vdW": [-0.37, 0.0, 5.8, 5.7, 5.7], "RPBE": [-0.18, 0.0, 5.5, 5.4, 5.4]}, {"step": "SiCl* → Cl* + Si*", "times": "4/3", "rev-vdW-DF2": [-0.46, 0.15, 11.3, 11.6, 11.8], "r²SCAN+rVV10": [-0.58, 0.17, 11.1, 11.4, 11.6], "optB88-vdW": [-0.44, 0.18, 11.0, 11.3, 11.5], "RPBE": [-0.55, 0.18, 10.9, 11.3, 11.5], "bonds_at_the_saddle": "Si–Cl 2.59 Å", "log10_prefactor": 12.9}, {"step": "H2* → 2 H*", "times": "33/4", "rev-vdW-DF2": [-0.09, 0.58, 7.4, 8.3, 8.9], "r²SCAN+rVV10": [-0.1, 0.61, 7.2, 8.1, 8.7], "optB88-vdW": [-0.05, 0.62, 7.1, 8.0, 8.7], "RPBE": [0.03, 0.65, 6.7, 7.7, 8.4], "bonds_at_the_saddle": "H–H 1.29 Å", "log10_prefactor": 13.4}, {"step": "CHC* + H* → CH2C*", "times": "5/2", "rev-vdW-DF2": [-0.57, 0.47, 8.1, 9.0, 9.6], "r²SCAN+rVV10": [-0.55, 0.57, 7.1, 8.2, 8.9], "optB88-vdW": [-0.65, 0.48, 8.1, 9.0, 9.6], "RPBE": [-0.74, 0.47, 8.2, 9.1, 9.7], "bonds_at_the_saddle": "C–H 1.67 Å", "log10_prefactor": 13.2}, {"step": "CH2C* + H* → CH2CH*", "times": "5/2", "rev-vdW-DF2": [-0.22, 0.62, 6.6, 7.7, 8.5], "r²SCAN+rVV10": [-0.26, 0.67, 6.1, 7.3, 8.2], "optB88-vdW": [-0.21, 0.65, 6.3, 7.5, 8.4], "RPBE": [-0.28, 0.61, 6.7, 7.8, 8.6], "bonds_at_the_saddle": "C–H 1.73 Å", "log10_prefactor": 13.2}, {"step": "2 CH* → C2H2*", "times": "5/2", "rev-vdW-DF2": [-0.03, 1.25, -0.3, 2.0, 3.6], "r²SCAN+rVV10": [0.04, 1.36, -1.5, 1.1, 2.8], "optB88-vdW": [0.06, 1.3, -0.9, 1.5, 3.2], "RPBE": [0.01, 1.3, -0.9, 1.6, 3.3], "bonds_at_the_saddle": "C–C 2.31 Å", "log10_prefactor": 13.0}, {"step": "C2H2* + H* → CH2CH*", "times": "5/2", "rev-vdW-DF2": [-0.24, 0.77, 5.4, 6.8, 7.8], "r²SCAN+rVV10": [-0.26, 0.8, 5.1, 6.5, 7.5], "optB88-vdW": [-0.31, 0.79, 5.2, 6.6, 7.6], "RPBE": [-0.44, 0.72, 6.0, 7.3, 8.2], "bonds_at_the_saddle": "C–H 1.66 Å", "log10_prefactor": 13.6}, {"step": "CH2CH* + H* → C2H4*", "times": "5", "rev-vdW-DF2": [0.14, 0.88, 4.1, 5.8, 6.9], "r²SCAN+rVV10": [0.18, 0.95, 3.4, 5.1, 6.4], "optB88-vdW": [0.04, 0.87, 4.2, 5.8, 7.0], "RPBE": [-0.18, 0.83, 4.6, 6.2, 7.3], "bonds_at_the_saddle": "C–H 1.66 Å", "log10_prefactor": 13.5}, {"step": "C2H4* → C2H4(g)", "times": "5", "rev-vdW-DF2": [0.83, 0.83, 7.2, 8.6, 9.5], "r²SCAN+rVV10": [0.89, 0.89, 6.6, 8.1, 9.1], "optB88-vdW": [0.85, 0.85, 7.0, 8.4, 9.3], "RPBE": [0.27, 0.27, 13.0, 13.1, 13.1], "log10_prefactor": 15.9}, {"step": "Cl* + H* → HCl(g)", "times": "4", "values": "as above"}]}]}, "competing_reactions": {"fastest_steps_of_each_reactant_and_ligand": {"HfCp2Cl2*": [{"step": "HfCp2Cl2* → HfCp2Cl* + Cl*", "rev-vdW-DF2": [0.03, 0.09, 11.4, 11.5, 11.6], "r²SCAN+rVV10": [0.12, 0.12, 11.3, 11.5, 11.6], "optB88-vdW": [0.14, 0.14, 11.4, 11.5, 11.6], "RPBE": [0.38, 0.38, 10.0, 10.7, 11.1], "bonds_at_the_saddle": "Hf–Cl 3.26 Å", "log10_prefactor": 12.3}, {"step": "HfCp2Cl2* → Hf(cyclo[CCHCHCHCH])CpCl2* + H*", "values": "as above"}, {"step": "HfCp2Cl2* + Si* → HfCp2Cl* + SiCl*", "note": "Its top isn't a converged saddle, but is held where a learned potential's was.", "rev-vdW-DF2": [0.49, 0.59, 6.0, 7.1, 7.8], "r²SCAN+rVV10": [0.71, 0.77, 4.1, 5.5, 6.5], "optB88-vdW": [0.58, 0.62, 5.7, 6.8, 7.6], "RPBE": [0.93, 0.93, 3.6, 5.2, 6.2], "log10_prefactor": 12.2}, {"step": "HfCp2Cl2* → HfCp2Cl2(g)", "rev-vdW-DF2": [1.95, 1.95, -2.0, 1.5, 3.8], "r²SCAN+rVV10": [2.09, 2.09, -3.5, 0.2, 2.8], "optB88-vdW": [2.07, 2.07, -3.2, 0.4, 3.0], "RPBE": [0.21, 0.21, 13.0, 13.1, 13.1], "log10_prefactor": 18.6}], "SiCl4*": [{"step": "SiCl4* → SiCl4(g)", "rev-vdW-DF2": [0.64, 0.64, 9.6, 10.6, 11.3], "r²SCAN+rVV10": [0.68, 0.68, 9.2, 10.3, 11.0], "optB88-vdW": [0.73, 0.73, 8.7, 9.8, 10.6], "RPBE": [-0.19, 0.0, 13.0, 13.1, 13.1], "log10_prefactor": 16.2}, {"step": "SiCl4* → SiCl3* + Cl*", "values": "as above"}], "H2*": [{"step": "H2* → H2(g)", "values": "as above"}, {"step": "H2* → 2 H*", "values": "as above"}, {"step": "H2* + Cl* → Cl* + 2 H*", "note": "No minimum was found for HCl*, whose pieces stand for it.", "rev-vdW-DF2": [-0.09, 1.49, -2.6, 0.1, 1.9], "r²SCAN+rVV10": [-0.1, 1.54, -3.1, -0.3, 1.6], "optB88-vdW": [-0.05, 1.58, -3.6, -0.7, 1.3], "RPBE": [0.03, 1.55, -3.2, -0.5, 1.5], "bonds_at_the_saddle": "H–H 1.56 Å, H–Cl 1.34 Å", "log10_prefactor": 13.2}], "(Cp)*": [{"step": "(Cp)* → cyclo[CCHCHCHCH]* + H*", "values": "as above"}]}, "the_precursor_alone": {"about": "One dose and purge of the precursor on the clean face at 400 °C, in rev-vdW-DF2's simulation.", "gases_given_off_less_taken_up_per_nm2": {"H2(g)": 2.3, "HfCp2Cl2(g)": -1.8, "HfCl4(g)": 0.89, "C2H2(g)": 0.049}, "left_on_each_nm2": {"CHCHCHC*": 1.3, "CHCHC*": 0.99, "Hf(cyclo[CCHCHCHCH])*": 0.55, "C2*": 0.46, "cyclo[CCHCHCHCH]*": 0.45, "Hf(cyclo[CCHCHCHCH])(Cp)*": 0.34}, "one_of_its_routes": "HfCp2Cl2(g) → 1/2 Hf(cyclo[CCHCHCHCH])(Cp)* + 1/2 HfCl4(g) + cyclo[CCHCHCHCH]* + 3/4 H2(g)", "steps": [{"step": "HfCp2Cl2(g) → HfCp2Cl2*", "values": "as above"}, {"step": "HfCp2Cl2* → Hf(cyclo[CCHCHCHCH])CpCl2* + H*", "values": "as above"}, {"step": "Hf(cyclo[CCHCHCHCH])CpCl2* → HfCpCl2* + cyclo[CCHCHCHCH]*", "values": "as above"}, {"step": "HfCpCl2* → HfCpCl* + Cl*", "times": "1/2", "values": "as above"}, {"step": "HfCpCl2* → HfCl2* + (Cp)*", "times": "1/2", "note": "Its top is the highest of several saddles.", "rev-vdW-DF2": [0.82, 1.42, -1.4, 1.1, 3.0], "r²SCAN+rVV10": [1.03, 1.61, -3.4, -0.5, 1.6], "optB88-vdW": [0.84, 1.39, -1.0, 1.5, 3.2], "RPBE": [0.93, 1.54, -2.7, 0.1, 2.1], "bonds_at_the_saddle": "Hf–C 3.26 Å", "log10_prefactor": 13.7}, {"step": "HfCpCl* → Hf(Cp)* + Cl*", "times": "1/2", "values": "as above"}, {"step": "(Cp)* → cyclo[CCHCHCHCH]* + H*", "times": "1/2", "values": "as above"}, {"step": "Hf(Cp)* + cyclo[CCHCHCHCH]* → Hf(cyclo[CCHCHCHCH])(Cp)*", "times": "1/2", "rev-vdW-DF2": [-0.3, 0.64, 6.2, 7.3, 8.1], "r²SCAN+rVV10": [-0.43, 0.62, 6.3, 7.4, 8.2], "optB88-vdW": [-0.29, 0.62, 6.3, 7.4, 8.2], "RPBE": [-0.13, 0.64, 6.1, 7.2, 8.1], "bonds_at_the_saddle": "Hf–C 2.87 Å", "log10_prefactor": 12.9}, {"step": "HfCl2* + Cl* → HfCl3*", "times": "1/2", "rev-vdW-DF2": [-0.56, 0.25, 9.6, 10.0, 10.4], "r²SCAN+rVV10": [-0.69, 0.26, 9.5, 9.9, 10.3], "optB88-vdW": [-0.57, 0.29, 9.2, 9.7, 10.1], "RPBE": [-0.62, 0.44, 7.6, 8.4, 9.0], "bonds_at_the_saddle": "Hf–Cl 3.42 Å", "log10_prefactor": 12.2}, {"step": "HfCl3* + Cl* → HfCl4*", "times": "1/2", "rev-vdW-DF2": [-0.08, 0.32, 8.3, 8.9, 9.3], "r²SCAN+rVV10": [-0.07, 0.35, 7.9, 8.5, 9.0], "optB88-vdW": [-0.05, 0.33, 8.2, 8.8, 9.2], "RPBE": [0.21, 0.66, 4.7, 5.9, 6.7], "bonds_at_the_saddle": "Hf–Cl 3.12 Å", "log10_prefactor": 11.6}, {"step": "HfCl4* → HfCl4(g)", "times": "1/2", "rev-vdW-DF2": [2.69, 2.69, -10.3, -5.5, -2.2], "r²SCAN+rVV10": [2.87, 2.87, -12.2, -7.1, -3.5], "optB88-vdW": [2.71, 2.71, -10.5, -5.6, -2.3], "RPBE": [1.09, 1.09, 6.8, 8.6, 9.8], "log10_prefactor": 18.2}, {"step": "2 H* → H2*", "times": "3/4", "values": "as above"}, {"step": "H2* → H2(g)", "times": "3/4", "values": "as above"}]}, "by_thermodynamics": {"about": "Each reactant's most favourable overall reaction by itself or with the film, whatever its rate, among the calculated solids and this network's gases, by rev-vdW-DF2's free energy at 300 °C.", "HfCp2Cl2": {"reaction": "19 HfSi(s) + HfCp2Cl2(g) → 19/2 HfSi2(s) + 10 HfC(s) + 1/2 HfCl4(g) + 5 H2(g)", "electronic energy, and free energy at 200, 300 and 400 °C with each gas at 1 bar, in eV": {"rev-vdW-DF2": [-5.4, -9.36, -9.87, -10.42], "r²SCAN+rVV10": [-4.81, -8.77, -9.28, -9.82], "optB88-vdW": [-6.1, -10.06, -10.57, -11.12], "RPBE": [-1.61, -5.57, -6.08, -6.63]}, "agreement": "The functionals agree on the sign at 300 °C, where they differ by up to 4.49 eV, or 50% of its mean size."}, "SiCl4": {"reaction": "3 HfSi(s) + SiCl4(g) → 2 HfSi2(s) + HfCl4(g)", "electronic energy, and free energy at 200, 300 and 400 °C with each gas at 1 bar, in eV": {"rev-vdW-DF2": [-1.18, -1.35, -1.38, -1.42], "r²SCAN+rVV10": [-0.95, -1.13, -1.16, -1.19], "optB88-vdW": [-1.26, -1.44, -1.47, -1.5], "RPBE": [-1.27, -1.44, -1.47, -1.51]}, "agreement": "The functionals agree on the sign at 300 °C, where they differ by up to 0.31 eV, or 23% of its mean size."}, "H2": "none"}, "decomposition_in_the_gas": {"method": "Single points in Gaussian bases in our DFT code, on PBE0-D3(BJ) structures, for the single steps that a search with the learned potential OrbMol-v2 found likeliest. Saddles have transition-state theory's rates, and bonds that break without one a ceiling, from rejoining at every collision. The rates are for 10 Pa of the vapour in 100 Pa of N2, and are forward ones alone, so less is lost where the products rejoin. Surfaces, chains and routes of several steps aren't counted, and can be far faster. Against 5 measured rates of silanes' and aluminium alkyls' eliminations at high pressure, the rates were off by a mean factor of 18.1 in ωB97M-V, 19.8 in PBE0-D3(BJ) and 86.0 in r²SCAN-D4. As free-energy barriers, in ωB97M-V, 8 differences between them of over 0.2 eV (0.68 on average) were 29% off, and 100% had the right sign. So ωB97M-V missed our pass mark (tenfold, with differences under 50% off and 85% right in sign). No transition metal's rate was checked, nor the slowing at low pressure. These rates aren't in the simulation.", "HfCp2Cl2": {"fastest_at_400_°C": "HfCp2Cl2 → HfCpCl2 + Cp", "log10 of a ceiling on the calculated channels' forward rate per second at 200, 300 and 400 °C": {"ωB97M-V": [-21.7, -14.3, -9.2], "PBE0-D3(BJ)": [-20.1, -13.1, -8.1], "r²SCAN-D4": [-18.5, -11.7, -6.9], "ωB97M(2)": [-23.4, -15.8, -10.4]}}, "SiCl4": {"fastest_at_400_°C": "SiCl4 → SiCl3 + Cl", "log10 of a ceiling on the calculated channels' forward rate per second at 200, 300 and 400 °C": {"ωB97M-V": [-33.7, -25.2, -19.3], "PBE0-D3(BJ)": [-31.8, -23.6, -18.0], "r²SCAN-D4": [-31.6, -23.5, -17.9], "ωB97M(2)": [-33.3, -24.9, -19.1], "CCSD(T)": [-32.7, -24.4, -18.6]}}, "H2": {"fastest_at_400_°C": "H2 → 2 H", "log10 of a ceiling on the calculated channels' forward rate per second at 200, 300 and 400 °C": {"ωB97M-V": [-39.8, -31.6, -25.8], "PBE0-D3(BJ)": [-38.0, -30.1, -24.5], "r²SCAN-D4": [-39.4, -31.3, -25.6], "ωB97M(2)": [-39.8, -31.6, -25.8], "CCSD(T)": [-40.2, -31.9, -26.1]}}}}, "simulated_growth": {"about": "Simulated every 25 °C. Growth is the metal's atoms a nm² in the last cycle, and counts from 0.15. It's unlimited, as in chemical vapour deposition, if it's over 30 or if a dose of the precursor by itself still deposits over a quarter as much after 200 to 1,900 s of it, on the shared steps, which lack any traps or routes that this cycle's add. That deposit may then still be changing, by tenfold or more. What one reactant deposits otherwise is named at about that share, and etching is a net loss of the metal. Such rates assume an endless supply of gas. Self-limited growth needn't be saturated, since the cycle may clear the residues that stop a reactant by itself. A window is where growth is self-limited, the metal's share of the deposit is within 9 at.% of the film's, the precursor doesn't go on depositing with its residues, and no foreign solid is named. One is named only if it's favoured at the end of every dose (in unlimited growth, of the precursor's), among the elements and the incomplete set of compounds, nearly all binary, that were calculated. The face also has to hold over one atom a nm² of each of its foreign elements, even if only in whole ligands, so a solid may be favoured within a window too. Of several, the one that gains most for each of its atoms is named, though another may be more stable. All four functionals put every checked deposition from a halide, a carbonyl or RuO4 too far uphill, by about half of its enthalpy's mean size, so a lack of growth, or etching, may be false even where they agree.", "doubt": "The precursor's carbon has no sink in the model's main runs, so any that stays shuts the face, and limits the growth by assumption. A lack of deposition by the precursor alone, or a window's upper end, is therefore no sign that it's stable. In the other limit, if its carbon can also become graphite with no barrier, which may be too easy, the precursor alone first goes on depositing at 575 °C in rev-vdW-DF2. Only bare C atoms and chains become graphite, so any other fragments can jam the face, and delay that by over 100 K. ", "rev-vdW-DF2": {"outcomes": {"50 °C": "no growth of HfSi", "75 to 200 °C": "no growth of HfSi, with solid HfC favoured", "225 to 375 °C": "no growth of HfSi, with solid SiC favoured", "400 °C": "no growth of HfSi, with solid HfC favoured", "425 to 450 °C": "no growth of HfSi", "475 to 500 °C": "no growth of HfSi; a dose converts or removes nearly all of the main solid within reach, so the amounts may depend on that assumed depth", "525 to 550 °C": "no growth of HfSi", "575 °C": "etching", "600 to 650 °C": "etching; a dose converts or removes nearly all of the main solid within reach, so the amounts may depend on that assumed depth"}, "°C": [100, 150, 200, 250, 300, 350, 400], "Hf in a cycle": [0, 0, 0, 0, 0, 0, 0], "Si in a cycle": [0, 0, 0.0094, 0, 0, 0.0066, 0], "Hf from the precursor alone, with no sink for its carbon": [0, 0, 0, 0, 0, 0, 0], "Hf from the precursor alone, if its residues can form solids, and its carbon graphite, with no barrier": [0, 0, 0, 0, 0, 0, 0], "still_changing_in_the_last_cycle": "175 to 200 °C", "C left in broken ligands by its first dose": [2.1, 7.1, 7.1, 7.3, 8.3, 13, 16], "at_400_°C_where_the_cycles_give_no_growth": {"left_on_each_nm2": {"Si*": 7.7, "C2*": 0.87, "Cl*": 0.58}, "most_limiting_step": "The face is still slowly filling with Cl, of which the doses remove less than they bring."}}, "r²SCAN+rVV10": {"outcomes": {"50 to 75 °C": "no growth of HfSi, with solid HfCl3 favoured", "100 to 225 °C": "no growth of HfSi, with solid HfC favoured", "250 to 475 °C": "no growth of HfSi, with solid SiC favoured", "500 to 625 °C": "no growth of HfSi", "650 °C": "etching"}, "°C": [100, 150, 200, 250, 300, 350, 400], "Hf in a cycle": [0, 0, 0, 0, 0, 0, 0], "Si in a cycle": [0, 0, 0, 0.051, 0, 0, 0], "Hf from the precursor alone, with no sink for its carbon": [0, 0, 0, 0, 0, 0, 0], "Hf from the precursor alone, if its residues can form solids, and its carbon graphite, with no barrier": [0, 0, 0, 0, 0, 0, 0], "still_changing_in_the_last_cycle": "250 to 300 and 375 °C", "C left in broken ligands by its first dose": [2.5, 6.3, 7.1, 7.1, 7.2, 7.6, 11], "at_400_°C_where_the_cycles_give_no_growth": {"left_on_each_nm2": {"Si*": 15, "Hf(cyclo[CCHCHCHCH])*": 3.7}, "most_limiting_step": "Hf(Cp)* → Hf* + (Cp)*, in the dose and purge of H2. Its barrier on the bare face is 2.36 eV. Made ten times faster both ways, it raises the growth a few cycles later from 0.00053 to 0.0046, the most of 29 tried that pile up no residue. Over the last 20 of 200 more cycles the mean growth is 0.0046 with that haste, and 0.00053 without. It makes a bare adatom, which real growth may not need."}}, "optB88-vdW": {"outcomes": {"50 °C": "no growth of HfSi, with solid HfCl3 favoured", "75 to 100 °C": "no growth of HfSi, with solid HfC favoured", "125 to 150 °C": "no growth of HfSi", "175 to 200 °C": "no growth of HfSi, with solid HfC favoured", "225 °C": "no growth of HfSi, with solid C favoured", "250 to 350 °C": "no growth of HfSi, with solid SiC favoured", "375 to 400 °C": "no growth of HfSi, with solid HfC favoured", "425 °C": "no growth of HfSi", "450 to 550 °C": "no growth of HfSi; a dose converts or removes nearly all of the main solid within reach, so the amounts may depend on that assumed depth", "575 to 600 °C": "etching", "625 to 650 °C": "etching; a dose converts or removes nearly all of the main solid within reach, so the amounts may depend on that assumed depth"}, "°C": [100, 150, 200, 250, 300, 350, 400], "Hf in a cycle": [0, 0, 0, 0, 0, 0.026, 0], "Si in a cycle": [0, 0, 0.065, 0, 0, 0.052, 0], "Hf from the precursor alone, with no sink for its carbon": [0, 0, 0, 0, 0, 0, 0], "Hf from the precursor alone, if its residues can form solids, and its carbon graphite, with no barrier": [0, 0, 0, 0, 0, 0, 0], "still_changing_in_the_last_cycle": "225 and 350 °C", "where_the_layer_swings_from_cycle_to_cycle_so_that_the_last_ones'_mean_is_given": "375 °C", "C left in broken ligands by its first dose": [4.0, 7.1, 7.1, 7.2, 7.3, 8.8, 14], "at_400_°C_where_the_cycles_give_no_growth": {"left_on_each_nm2": {"Si*": 3.1, "Cl*": 1.2, "C2*": 1.2, "C*": 0.061}}}, "RPBE": {"outcomes": {"50 to 100 °C": "no growth of HfSi", "125 °C": "no growth of HfSi, with solid HfC favoured", "150 to 250 °C": "no growth of HfSi", "275 to 375 °C": "no growth of HfSi, with solid HfC favoured", "400 to 650 °C": "no growth of HfSi"}, "°C": [100, 150, 200, 250, 300, 350, 400], "Hf in a cycle": [0, 0, 0, 0, 0, 0, 0.021], "Si in a cycle": [0, 0, 0, 0, 0, 0, 0.021], "Hf from the precursor alone, with no sink for its carbon": [0, 0, 0, 0, 0, 0, 0], "Hf from the precursor alone, if its residues can form solids, and its carbon graphite, with no barrier": [0, 0, 0, 0, 0, 0, 0.024], "C left in broken ligands by its first dose": [0, 0, 0, 0.011, 0.073, 0.31, 0.73], "at_400_°C_where_the_cycles_give_no_growth": {"left_on_each_nm2": {"Si*": 1.1, "Hf(cyclo[CCHCHCHCH])*": 0.11}}}, "rev-vdW-DF2, if every adsorbate crowds every other": {"50 to 75 °C": "no growth of HfSi", "100 to 225 °C": "no growth of HfSi, with solid HfC favoured", "250 to 275 °C": "no growth of HfSi, with solid C favoured", "300 °C": "no growth of HfSi, with solid HfC favoured", "325 to 400 °C": "no growth of HfSi, with solid C favoured", "425 °C": "no growth of HfSi, with solid HfC favoured", "450 to 475 °C": "self-limited growth, off the film's composition, with solid HfC favoured", "500 °C": "self-limited growth, with solid HfC favoured", "525 to 600 °C": "no growth of HfSi", "625 °C": "self-limited growth", "650 °C": "no growth of HfSi"}, "rev-vdW-DF2, if a metal atom can join or leave the film with one halogen, as at a kink": {"50 °C": "no growth of HfSi", "75 to 200 °C": "no growth of HfSi, with solid HfC favoured", "225 to 325 °C": "no growth of HfSi, with solid SiC favoured", "350 °C": "no growth of HfSi, with solid HfC favoured", "375 °C": "no growth of HfSi, with solid SiC favoured", "400 °C": "no growth of HfSi, with solid HfC favoured", "425 to 450 °C": "etching", "475 to 650 °C": "etching; a dose converts or removes nearly all of the main solid within reach, so the amounts may depend on that assumed depth"}}, "one_simulated_cycle": {"about": "Cycle 100 of rev-vdW-DF2's simulation at 400 °C, on each nm². Only the largest amounts are given.", "doses": [{"dose": "HfCp2Cl2", "gases_given_off_less_taken_up": {"H2(g)": 1.7, "HfCp2Cl2(g)": -1.5, "HfCl4(g)": 0.91, "C2H2(g)": 0.033}, "left_after_its_purge": {"Si*": 7.7, "CHCHCHC*": 1.4, "CHCHC*": 1.3, "C2*": 0.66, "Hf(cyclo[CCHCHCHCH])*": 0.43, "cyclo[CCHCHCHCH]*": 0.37}, "change_in_solids": {}}, {"dose": "SiCl4", "gases_given_off_less_taken_up": {"SiCl4(g)": -4.7, "SiCl2(g)": 4.6, "HCl(g)": 1.8, "HfCl4(g)": 0.36, "HfCp2Cl2(g)": 0.26, "C2H2(g)": 0.1, "SiHCl3(g)": 0.036}, "left_after_its_purge": {"Si*": 5.9, "C2*": 2.1, "SiCl3*": 1.4, "CHCHCHC*": 1.3, "CHCHC*": 0.98, "Cl*": 0.55}, "change_in_solids": {}}, {"dose": "H2", "gases_given_off_less_taken_up": {"H2(g)": -13, "HCl(g)": 4.9, "C2H4(g)": 3.3, "CH4(g)": 2.8, "C2H2(g)": 1.4, "CpH(g)": 0.08}, "left_after_its_purge": {"Si*": 7.7, "C2*": 0.87, "Cl*": 0.58}, "change_in_solids": {}}]}, "simulated_window_up_to_400_°C": {"rev-vdW-DF2": "none", "r²SCAN+rVV10": "none", "optB88-vdW": "none", "RPBE": "none", "agreement": "No functional has one.", "rev-vdW-DF2, if every adsorbate crowds every other": "none", "rev-vdW-DF2, if the steps whose tops weren't found have no barrier": "none", "rev-vdW-DF2, if a metal atom can join or leave the film with one halogen, as at a kink": "none"}}